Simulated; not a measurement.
{"formula": "C30H24F6N8O8S2Zn", "space_group": "P-1", "property": "orbital make-up of the electronic states", "method": {"name": "r²SCAN+rVV10, with Löwdin's projections of the states", "program": "our DFT code", "known_error": "In our tests on 61 crystals, our DFT code and VASP agreed within 0.05 eV on a centre and 1 point on a share nine times in ten, but another choice of orbitals often changes a share by 10 to 60% of itself, and typically moves a centre by 0.1 eV, or by 0.3 for an early metal's d and 0.7 for a metal's p."}, "notes": ["Our DFT code projects the states on free atoms' orbitals, made orthogonal by Löwdin's method, and our own script averages over energy, so counts and shares are approximate.", "A shell's centre is the mean energy of the middle 80% of its filled states, over all its element's atoms, and its marks are the means around their 10% and 90% points. Its count includes its share of the bonds, so a formally empty shell has one too.", "In our tests against measurement (in arXiv:1505.05245 and arXiv:2007.11150), r²SCAN put the d states of Zn and Cd 1.6 to 3.2 eV too high.", "Energies are from the valence-band top, and states are counted down to −12 eV, or −17 for Zn 3d. A shell may have gaps between its marks, so its centre is a mean and needn't be a level. Weight in a distant band can pull a mark far out, and the centre too.", "The shares of the highest filled and the lowest empty state are means over any states that are degenerate with them. Those within 0.3 eV can differ, since a flatter band nearby can outweigh that state.", "The rest of the states lies in shells that aren't named, such as most elements' outer s, or in no orbital, as between the atoms. Most metals' empty p shells aren't projected on, so their neighbours' counts and shares take in part of that weight."], "caution": "Some of these results are doubtful; see the notes after them.", "values": {"filled_shells": {"Zn 3d": {"electrons_per_atom": 10.0, "centre_eV": -4.86, "lower_mark_eV": -6.1, "upper_mark_eV": -3.0}, "C 2p": {"electrons_per_atom": 2.6, "centre_eV": -5.42, "lower_mark_eV": -10.0, "upper_mark_eV": -1.6}, "O 2p": {"electrons_per_atom": 4.8, "centre_eV": -3.85, "lower_mark_eV": -7.5, "upper_mark_eV": -1.5}, "N 2p": {"electrons_per_atom": 3.6, "centre_eV": -4.86, "lower_mark_eV": -9.9, "upper_mark_eV": -1.2}, "H 1s": {"electrons_per_atom": 0.6, "centre_eV": -5.9, "lower_mark_eV": -9.7, "upper_mark_eV": -3.0}, "S 3p": {"electrons_per_atom": 1.4, "centre_eV": -6.92, "lower_mark_eV": -10.5, "upper_mark_eV": -5.0}, "F 2p": {"electrons_per_atom": 5.1, "centre_eV": -6.63, "lower_mark_eV": -10.1, "upper_mark_eV": -4.7}}, "shares_within_0.3_eV_of_the_valence_band_top_percent": {"C 2p": 63, "N 2p": 35, "the rest": 1}, "shares_within_0.3_eV_of_the_conduction_band_bottom_percent": {"C 2p": 67, "N 2p": 30, "the rest": 2}, "shares_of_the_highest_filled_state_percent": {"C 2p": 67, "N 2p": 31, "the rest": 1}, "shares_of_the_lowest_empty_state_percent": {"C 2p": 66, "N 2p": 31, "the rest": 2}}, "structure": {"cell": {"a": 8.06, "b": 10.522, "c": 11.404, "alpha": 116.39, "beta": 95.01, "gamma": 106.17}, "sites": [["Zn", "1a", 0, 0, 0], ["C", "2i", 0.0729, 0.8786, 0.7273], ["C", "2i", 0.1667, 0.0133, 0.2684], ["C", "2i", 0.1855, 0.8054, 0.6485], ["C", "2i", 0.1516, 0.4262, 0.8195], ["C", "2i", 0.1962, 0.7557, 0.5155], ["C", "2i", 0.163, 0.3608, 0.1284], ["C", "2i", 0.2507, 0.8542, 0.8681], ["C", "2i", 0.2684, 0.9891, 0.357], ["C", "2i", 0.2936, 0.8991, 0.0962], ["C", "2i", 0.2987, 0.7914, 0.7382], ["C", "2i", 0.3246, 0.6913, 0.4754], ["C", "2i", 0.3849, 0.915, 0.3104], ["C", "2i", 0.3979, 0.8697, 0.179], ["C", "2i", 0.4264, 0.7272, 0.699], ["C", "2i", 0.4382, 0.6779, 0.5656], ["O", "2i", 0.1138, 0.1703, 0.6085], ["O", "2i", 0.2059, 0.2261, 0.0665], ["O", "2i", 0.2476, 0.2143, 0.8286], ["O", "2i", 0.4168, 0.3539, 0.7274], ["N", "2i", 0.0545, 0.0912, 0.326], ["N", "2i", 0.1134, 0.9074, 0.8544], ["N", "2i", 0.175, 0.9692, 0.1401], ["N", "2i", 0.3255, 0.8512, 0.97], ["H", "2i", 0.0658, 0.12, 0.4255], ["H", "2i", 0.0441, 0.3505, 0.0654], ["H", "2i", 0.1096, 0.767, 0.4456], ["H", "2i", 0.137, 0.3757, 0.225], ["H", "2i", 0.2401, 0.2206, 0.9849], ["H", "2i", 0.2518, 0.0283, 0.4588], ["H", "2i", 0.2748, 0.4591, 0.1456], ["H", "2i", 0.34, 0.653, 0.3733], ["H", "2i", 0.4645, 0.892, 0.375], ["H", "2i", 0.4878, 0.8124, 0.1371], ["H", "2i", 0.4615, 0.3703, 0.4697], ["H", "2i", 0.514, 0.7179, 0.7703], ["S", "2i", 0.2448, 0.2761, 0.7373], ["F", "2i", -0.0116, 0.3673, 0.8331], ["F", "2i", 0.1368, 0.4933, 0.7453], ["F", "2i", 0.2552, 0.531, 0.9418]], "relaxed_in": "r²SCAN+rVV10", "starting_structure": "a measured one from the Crystallography Open Database"}, "ground_state": {"method": "r²SCAN+rVV10", "program": "our DFT code", "energy_above_hull_meV_per_atom": 271, "magnetic_order": "none"}, "notes_on_the_results": {"notes": ["What a shell has below the lowest energy that is counted, as in the 2s bands of N, O and F, is left out, so its count can be short. That limit may run through a band here, so the marks and centres of S 3p and F 2p may depend on it.", "The remaining notes are on the crystal's structure and ground state.", "The crystal's relaxation moved far from the starting structure.", "Its volume ends 5% smaller than in the measured structure from which it began. The calculation leaves out thermal and zero-point expansion.", "In our tests on crystals of molecules, so narrow a gap in r²SCAN+rVV10 was typically 25 to 40% narrower than HSE06's, which may itself be too narrow."]}, "run_times": {"this_property": ["Our DFT code, r²SCAN+rVV10 single point with density of states (79 atoms, 36 k-points, 336-point k-mesh for the density of states): 11 min on 16 vCPUs (Intel Xeon)."]}}